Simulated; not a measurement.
{"formula": "Tl4WO5", "space_group": "I4/m", "property": "Bader charges", "method": {"name": "r²SCAN, with Bader's analysis of the density", "program": "our DFT code", "known_error": "In our tests on over 100 crystals, our DFT code's and VASP's mean charges of an element differed by 0.01 e in the median, and by about 0.3 e at most, in perchlorates, where our DFT code's match a calculation with all the electrons."}, "notes": ["A Bader charge is not an oxidation state: in a salt it's usually smaller, and in an alloy it also counts how the atoms share the space.", "Our own script averages the atoms' charges, and gives any maximum of the density on a bond between two like atoms of a non-metal or metalloid to those atoms.", "The values leave out spin–orbit coupling.", "The remaining notes are on the crystal's structure and ground state.", "The gap in r²SCAN is typically 20 to 30% too narrow, by our tests.", "With spin–orbit coupling a gap in r²SCAN is usually too narrow, so it needn't be nearer the real one than the gap without."], "values": {"mean_charges_e": {"Tl": 0.71, "W": 3.11, "O": -1.19}, "mean_basin_volumes_Å3": {"Tl": 26.8, "W": 8.6, "O": 13.2}}, "structure": {"cell": {"a": 9.654, "c": 3.894}, "sites": [["Tl", "8h", 0.2007, 0.4091, 0], ["W", "2a", 0, 0, 0], ["O", "2b", 0, 0, 0.5], ["O", "8h", 0.1427, 0.8616, 0]], "relaxed_in": "r²SCAN", "starting_structure": "a calculated one from the Alexandria database"}, "ground_state": {"method": "r²SCAN", "program": "our DFT code", "energy_above_hull_meV_per_atom": 11, "magnetic_order": "none"}, "run_times": {"this_property": ["Our DFT code, r²SCAN single point with Bader charges (10 atoms, 320 k-points): 15 s on 4 vCPUs (Intel Xeon)."]}}